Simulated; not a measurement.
{"formula": "Mn2Al9", "space_group": "P2_1/c", "property": "magnetic moments under pressure", "method": {"name": "r²SCAN, from cells of slightly less and more volume with the shape and atoms relaxed, at 0 K", "program": "dft", "known_error": "In our tests of r²SCAN on three strongly magnetic metals, the net moment's fall with pressure was within 12% of the measured one in two of them, but three times too small in YFe₂, and in 29 crystals whose d ln m/d ln V was 1 or more, another meta-GGA found no magnetic order in half, and typically differed by a factor of two in the rest."}, "notes": ["The remaining notes are on the crystal's structure and ground state.", "r²SCAN can give a metal moments that are too large, or that the real one lacks, and can choose the wrong order."], "caution": "The crystal's structure or ground state is in some doubt; see the notes after the results.", "values": {"log_moment_slope_with_log_volume": 4.07, "hydrostatic_bulk_modulus_GPa": 73.2}, "structure": {"cell": {"a": 6.347, "b": 6.541, "c": 8.338, "beta": 101.89}, "sites": [["Mn", "4e", 0.2881, 0.1106, 0.8746], ["Al", "2a", 0, 0, 0], ["Al", "4e", 0.0662, 0.6977, 0.2227], ["Al", "4e", 0.2145, 0.1123, 0.5633], ["Al", "4e", 0.3626, 0.7459, 0.4909], ["Al", "4e", 0.3925, 0.0568, 0.2327]], "relaxed_in": "r²SCAN", "starting_structure": "a guess, made by putting other elements into another crystal's structure, and relaxing or resizing it with learned potentials"}, "ground_state": {"method": "r²SCAN", "program": "dft", "energy_above_hull_meV_per_atom": 97, "magnetic_order": "antiferromagnetic"}, "notes_on_the_results": {"notes": ["With 2% less and more volume (steps of 0.02 in ln V), and the shape and atoms relaxed, in the same magnetic order, the pressure changes by +1.48 and −1.45 GPa, which is a bulk modulus of 73.2 GPa. Each 1% of volume changes a by 0.34%, b by 0.22% and c by 0.45%, and the angles too.", "The integral of the spin density's size, which is 0.51 μB per atom, changes by −9.11% when squeezed and by +7.19% when stretched, so d ln m/d ln V is 4.07.", "The remaining notes are on the crystal's structure and ground state.", "The crystal's relaxation moved far from the starting structure."]}, "run_times": {"this_property": ["r²SCAN relaxation in a fixed cell, 9 runs (22 atoms, 280 k-points, spin-polarised): from 66 s (2 steps) to 2.2 min (4 steps) on 16 vCPUs (AMD EPYC), summing to 15 min."]}}